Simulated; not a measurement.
{"material": "amorphous SiO₂/largely crystalline HfO₂ with an oxide layer of 75% Ce and 25% Dy", "family": "dipole layers between amorphous silica and largely crystalline hafnia", "design": {"dopant": "Ce", "codopant": "Dy", "share": 25}, "added_cations_1e14_per_cm2": {"Ce": 5.44, "Dy": 1.81}, "method": "Learned potentials made this structure. NEP89 quenched the two films, and PET-MAD relaxed them, and then, with every mass set to 25 u, melted the middle of the stack at 5000 K, held it at 3200 K for 4.5 ps, cooled it to 1400 K in 9 ps and then to 100 K, and relaxed it. r²SCAN in our DFT code at 500 eV (PAW, Γ point, dipole correction) then relaxed it for up to 12 steps, towards 0.12 eV/Å. Atoms tagged 0 stayed where the potentials put them, and those tagged 2 moved as one body. The undoped stacks' and crystalline oxides' values were calculated beforehand in our DFT code, with the same PAW files. A threshold shift is the vacuum step of a blank, which is the same stack with a layer of HfO₂, less this stack's. The learned potential is poor for open 4f shells, so it melted Y in place of Dy, and only the DFT relaxation tells the two apart. There Dy is trivalent, with its 4f electrons held in the core, so their levels are left out of the gap.", "check_against_measurements": "This method missed its check: for six elements, differences between mean shifts were 0.32 V off, where 0.25 was allowed and predicting no change gives 0.44. That supports a large change's direction, and not its size. The other quantities are unchecked. No measured shift was compared for Ce. Measured with Dy alone, in other stacks: about −0.25 V from a 1 nm cap, of which an unknown share reached the interface (Van Elshocht et al., Journal of Vacuum Science and Technology B 27, 209, 2009).", "limits": "There is no silicon channel, gate metal or fixed charge, and the layer was put at the interface by hand. The potentials have no explicit long-range electrostatics. PET-MAD's energies favour large dipoles more than r²SCAN's do, so it probably exaggerates differences between layers. The slab's free faces can set its gap. The melt's height is fixed by an assumed volume for each oxide, which the added thickness mostly repeats.", "note": "This is one small glass. Its step scatters from glass to glass by 0.6 to 1.2 V, depending on the layer, so only the mean of many is a prediction. A state's shares are as our DFT code divides it among the atoms, and another division would give other shares.", "caution": "Some of these results are doubtful; see the notes after them.", "zero_of_the_shifts": "The blank only adds HfO₂ to HfO₂, which should shift nothing, yet its vacuum step lies 0.26 ± 0.05 V from that of the stack with no layer, for an unknown cause. So the zero of these shifts is unsure by about that much, and those from the blank were mostly more negative than the measured ones.", "threshold_shift_of_all_cells_V": {"mean": -0.391, "standard_error": 0.057, "cells": 126, "mean_from_the_stack_with_no_layer": -0.13}, "r2SCAN": {"vacuum_step_hafnia_less_silica_eV": -0.938, "slab_gap_eV": 0.875, "highest_filled_state_shares": {"O": 0.96, "Si": 0.0, "Hf": 0.04, "Ce": 0.0, "Dy": 0.0}, "lowest_empty_state_shares": {"O": 0.04, "Si": 0.0, "Hf": 0.0, "Ce": 0.95, "Dy": 0.0}, "threshold_shift_V": -0.887, "largest_force_left_eV_per_angstrom": 0.252, "dopants": {"Ce": {"effective_coordination_number": 5.1, "oxygen_bond_angstrom": 2.234, "share_of_its_oxygens_on_Si": 0.5, "share_of_its_oxygens_on_Hf": 0.67}, "Dy": {"effective_coordination_number": 4.84, "oxygen_bond_angstrom": 2.226, "share_of_its_oxygens_on_Si": 0.6, "share_of_its_oxygens_on_Hf": 0.5}}, "Si_O_Si_bridges": 37, "oxygens_on_one_Si": 23, "O_O_bonds": 0}, "structure_from_the_learned_potentials": {"cell_angstrom": [10.5, 10.5, 29.0], "elements": "O Si O O O O O O Si Si O O O Si O O O Si O O Si O O O Si Si O Si Si Si Si O O O O O O Si Si O Si O Si O O O O O Si Si O O O Si O O O Si O O Si O Si O O Si Si O O O O O Hf O O O Hf O O O O O O O O O Hf O Hf O O O O O O O Hf O O O O O Hf O Hf O O O Hf O Hf Hf Hf O O O Hf O Hf Hf O O O Hf Hf O Hf O Hf O O Hf O O O Hf O Hf Hf Hf O Hf O O O Ce O O O O Ce O O O O O O O O O Ce Ce Dy Ce Ce Dy O", "tags": "11000011000111110101000110110001100010001001010111000100100101010110100021211122221122221212212211122111121222221212111121122122212211111212211111111111111111111111111", "positions_angstrom": [[0.372, 7.386, 16.001], [0.779, 1.155, 9.235], [7.84, 9.416, 5.641], [8.157, 5.403, 7.43], [1.144, 0.239, 5.888], [3.814, 4.537, 5.628], [6.502, 8.794, 10.341], [6.638, 0.886, 9.722], [5.002, 1.686, 6.163], [2.759, 5.348, 6.591], [5.724, 2.92, 5.417], [2.884, 4.774, 11.213], [7.179, 9.7, 12.699], [10.362, 3.15, 13.286], [9.923, 3.726, 14.731], [4.306, 10.117, 9.83], [7.448, 3.324, 8.939], [8.517, 4.506, 11.511], [1.737, 1.59, 8.01], [8.53, 1.322, 14.567], [8.158, 5.497, 5.802], [0.932, 2.723, 5.69], [3.029, 6.828, 6.009], [9.074, 4.846, 9.979], [0.709, 8.275, 11.375], [9.995, 9.21, 8.693], [6.447, 9.692, 19.379], [9.278, 7.736, 15.986], [6.322, 9.556, 6.207], [4.019, 7.942, 6.625], [8.679, 4.283, 8.48], [5.25, 5.796, 9.975], [7.217, 4.192, 14.758], [1.177, 5.092, 6.49], [6.14, 9.698, 7.825], [0.122, 8.522, 5.645], [0.216, 9.128, 12.656], [4.744, 5.787, 8.487], [5.435, 4.437, 5.872], [9.903, 0.354, 8.743], [6.194, 8.678, 11.941], [5.652, 0.36, 5.546], [0.051, 3.935, 6.267], [2.492, 6.232, 13.468], [9.838, 3.474, 7.662], [4.946, 2.868, 10.055], [8.956, 8.503, 7.681], [2.295, 8.627, 11.137], [5.251, 0.962, 16.444], [6.165, 2.31, 9.087], [4.578, 7.365, 8.061], [5.369, 8.294, 5.793], [9.338, 4.465, 5.314], [3.361, 9.856, 11.15], [8.583, 6.984, 5.402], [2.973, 9.179, 6.534], [0.57, 2.508, 10.118], [1.333, 9.26, 6.491], [5.412, 1.902, 7.708], [0.806, 6.638, 11.493], [9.041, 8.372, 6.059], [9.247, 3.161, 12.128], [1.845, 1.586, 6.39], [10.12, 8.581, 10.175], [5.596, 4.886, 7.434], [1.825, 5.572, 12.151], [5.884, 9.971, 9.397], [3.397, 1.702, 5.98], [6.046, 10.042, 16.349], [3.217, 5.222, 8.173], [0.969, 8.95, 8.048], [6.674, 5.241, 5.173], [6.587, 7.841, 23.401], [4.34, 1.405, 15.166], [0.043, 6.102, 23.774], [4.201, 0.891, 17.698], [5.052, 4.352, 11.329], [8.376, 0.415, 18.084], [2.485, 9.598, 23.821], [5.29, 9.59, 23.77], [2.803, 4.343, 21.997], [0.084, 4.354, 21.811], [1.114, 10.285, 15.953], [9.204, 9.614, 20.227], [2.485, 6.092, 23.815], [8.059, 0.844, 22.01], [6.585, 0.841, 23.397], [7.731, 9.594, 23.827], [10.172, 3.158, 18.536], [0.09, 0.845, 21.814], [6.947, 4.171, 11.556], [0.035, 2.605, 23.765], [2.809, 0.843, 22.006], [3.193, 0.571, 12.278], [5.34, 7.835, 21.812], [8.062, 7.848, 22.016], [10.343, 7.982, 19.678], [8.59, 4.131, 17.61], [9.093, 7.869, 17.932], [5.333, 4.34, 21.804], [2.479, 2.597, 23.816], [1.445, 6.826, 19.284], [7.646, 0.849, 19.903], [3.845, 9.576, 20.209], [2.15, 8.396, 16.739], [0.092, 7.859, 21.821], [3.664, 8.002, 18.068], [8.056, 4.349, 22.004], [3.923, 6.092, 22.287], [7.726, 2.594, 23.816], [9.174, 6.098, 22.3], [1.336, 4.346, 23.394], [7.312, 9.216, 17.621], [5.338, 0.837, 21.809], [2.686, 6.418, 16.314], [5.288, 6.086, 23.766], [5.013, 8.019, 19.554], [0.807, 1.814, 13.263], [8.049, 5.997, 18.355], [7.457, 6.149, 14.14], [5.284, 2.593, 23.763], [6.826, 5.221, 19.593], [8.758, 7.802, 14.35], [1.341, 7.848, 23.404], [1.336, 0.847, 23.399], [8.989, 9.403, 16.13], [3.925, 9.594, 22.293], [7.731, 6.091, 23.825], [9.169, 2.598, 22.291], [5.452, 6.032, 14.867], [0.041, 9.606, 23.785], [3.92, 2.594, 22.286], [3.706, 2.719, 20.159], [3.194, 9.02, 15.127], [4.249, 6.146, 20.124], [8.23, 2.851, 15.849], [6.392, 2.242, 19.46], [6.581, 4.342, 23.392], [10.367, 0.193, 17.436], [9.178, 9.598, 22.305], [2.81, 7.846, 22.009], [5.427, 3.909, 19.628], [0.92, 1.474, 18.721], [9.262, 6.284, 19.978], [4.566, 8.991, 12.135], [4.872, 3.892, 15.217], [8.231, 6.435, 16.167], [1.013, 9.252, 18.358], [0.995, 4.278, 12.778], [2.634, 3.712, 15.329], [2.225, 2.421, 11.393], [4.53, 4.359, 17.853], [9.915, 2.108, 16.855], [9.08, 2.407, 20.097], [4.506, 3.676, 13.157], [1.832, 0.437, 10.267], [8.686, 5.67, 12.617], [6.237, 7.25, 12.747], [6.47, 7.433, 18.181], [0.996, 4.461, 17.756], [1.228, 5.116, 15.436], [2.95, 0.869, 19.406], [4.162, 7.497, 13.957], [9.009, 10.01, 13.735], [2.818, 5.585, 18.513], [2.497, 0.567, 14.448], [6.343, 2.214, 16.445]]}, "structure_after_r2SCAN": {"cell_angstrom": [10.5, 10.5, 29.0], "elements": "O Si O O O O O O Si Si O O O Si O O O Si O O Si O O O Si Si O Si Si Si Si O O O O O O Si Si O Si O Si O O O O O Si Si O O O Si O O O Si O O Si O Si O O Si Si O O O O O Hf O O O Hf O O O O O O O O O Hf O Hf O O O O O O O Hf O O O O O Hf O Hf O O O Hf O Hf Hf Hf O O O Hf O Hf Hf O O O Hf Hf O Hf O Hf O O Hf O O O Hf O Hf Hf Hf O Hf O O O Ce O O O O Ce O O O O O O O O O Ce Ce Dy Ce Ce Dy O", "tags": "11000011000111110101000110110001100010001001010111000100100101010110100021211122221122221212212211122111121222221212111121122122212211111212211111111111111111111111111", "positions_angstrom": [[0.753, 7.544, 15.656], [0.694, 1.252, 9.195], [7.84, 9.416, 5.641], [8.157, 5.403, 7.43], [1.144, 0.239, 5.888], [3.814, 4.537, 5.628], [6.626, 8.75, 10.311], [6.74, 0.863, 9.69], [5.002, 1.686, 6.163], [2.759, 5.348, 6.591], [5.724, 2.92, 5.417], [3.007, 4.66, 11.065], [7.296, 9.693, 12.643], [10.557, 3.152, 13.19], [10.164, 3.752, 14.632], [4.423, 10.088, 9.86], [7.448, 3.324, 8.939], [8.68, 4.516, 11.485], [1.737, 1.59, 8.01], [8.829, 1.38, 14.462], [8.158, 5.497, 5.802], [0.932, 2.723, 5.69], [3.029, 6.828, 6.009], [9.145, 4.86, 9.937], [0.861, 8.258, 11.283], [9.995, 9.21, 8.693], [6.815, 9.75, 19.091], [9.657, 7.823, 15.812], [6.322, 9.556, 6.207], [4.019, 7.942, 6.625], [8.679, 4.283, 8.48], [5.298, 5.816, 9.961], [7.496, 4.182, 14.72], [1.177, 5.092, 6.49], [6.14, 9.698, 7.825], [0.122, 8.522, 5.645], [0.419, 9.045, 12.623], [4.744, 5.787, 8.487], [5.435, 4.437, 5.872], [9.903, 0.354, 8.743], [6.382, 8.59, 11.922], [5.652, 0.36, 5.546], [0.051, 3.935, 6.267], [2.71, 6.242, 13.257], [9.838, 3.474, 7.662], [5.029, 2.817, 10.106], [8.956, 8.503, 7.681], [2.427, 8.656, 10.984], [5.548, 0.951, 16.185], [6.2, 2.274, 9.078], [4.578, 7.365, 8.061], [5.369, 8.294, 5.793], [9.338, 4.465, 5.314], [3.628, 9.7, 11.223], [8.583, 6.984, 5.402], [2.973, 9.179, 6.534], [0.596, 2.655, 10.027], [1.333, 9.26, 6.491], [5.412, 1.902, 7.708], [0.999, 6.615, 11.305], [9.041, 8.372, 6.059], [9.401, 3.15, 12.073], [1.845, 1.586, 6.39], [10.173, 8.59, 10.178], [5.596, 4.886, 7.434], [2.002, 5.546, 11.984], [5.99, 9.942, 9.4], [3.397, 1.702, 5.98], [6.398, 10.073, 16.019], [3.217, 5.222, 8.173], [0.969, 8.95, 8.048], [6.674, 5.241, 5.173], [7.013, 7.862, 23.09], [4.651, 1.458, 14.925], [0.469, 6.123, 23.463], [4.494, 0.808, 17.42], [5.216, 4.368, 11.306], [8.658, 0.585, 17.803], [2.911, 9.62, 23.51], [5.716, 9.611, 23.459], [3.23, 4.364, 21.686], [0.51, 4.375, 21.5], [1.467, 10.382, 15.928], [9.606, 9.663, 19.868], [2.912, 6.114, 23.504], [8.485, 0.865, 21.699], [7.011, 0.862, 23.086], [8.157, 9.616, 23.516], [10.558, 3.32, 18.382], [0.516, 0.866, 21.503], [7.108, 4.214, 11.567], [0.461, 2.627, 23.454], [3.235, 0.864, 21.695], [3.336, 0.5, 12.174], [5.766, 7.856, 21.501], [8.488, 7.869, 21.705], [10.757, 8.065, 19.391], [8.874, 4.152, 17.509], [9.483, 7.962, 17.652], [5.759, 4.361, 21.493], [2.905, 2.618, 23.505], [1.691, 7.122, 18.342], [7.941, 0.927, 19.651], [4.26, 9.569, 19.908], [2.419, 8.491, 16.647], [0.518, 7.88, 21.51], [4.112, 7.995, 17.789], [8.482, 4.37, 21.693], [4.35, 6.113, 21.976], [8.152, 2.616, 23.505], [9.6, 6.119, 21.989], [1.762, 4.368, 23.083], [7.686, 9.339, 17.317], [5.765, 0.858, 21.498], [3.078, 6.525, 15.96], [5.714, 6.107, 23.455], [5.457, 8.028, 19.25], [1.02, 1.828, 13.134], [8.44, 6.075, 18.12], [7.736, 6.14, 14.11], [5.71, 2.614, 23.452], [7.107, 5.468, 19.351], [8.832, 7.928, 14.3], [1.768, 7.869, 23.093], [1.762, 0.868, 23.088], [9.42, 9.53, 15.938], [4.351, 9.615, 21.982], [8.157, 6.112, 23.514], [9.595, 2.62, 21.98], [5.825, 6.067, 14.956], [0.467, 9.627, 23.474], [4.346, 2.615, 21.975], [4.136, 2.75, 19.853], [3.48, 9.1, 14.999], [4.547, 6.162, 19.808], [8.514, 2.849, 15.8], [6.803, 2.401, 19.2], [7.008, 4.363, 23.081], [10.714, 0.352, 17.372], [9.604, 9.619, 21.994], [3.236, 7.867, 21.698], [5.8, 4.029, 19.369], [1.351, 1.702, 18.548], [9.733, 6.304, 19.677], [4.736, 8.85, 12.154], [5.173, 3.919, 15.199], [8.858, 6.325, 15.974], [1.492, 9.548, 18.336], [1.155, 4.304, 12.679], [2.872, 3.818, 15.281], [2.328, 2.346, 11.199], [4.923, 4.41, 17.545], [10.308, 2.23, 16.725], [9.455, 2.419, 19.842], [4.686, 3.895, 13.152], [1.656, 0.514, 10.276], [8.949, 5.679, 12.569], [6.457, 7.165, 12.696], [6.898, 7.533, 17.806], [1.324, 4.624, 17.538], [1.438, 5.196, 15.216], [3.276, 0.879, 19.178], [4.366, 7.384, 14.058], [9.189, 10.065, 13.567], [3.224, 5.706, 18.099], [2.773, 0.588, 14.357], [6.611, 2.211, 16.304]]}, "notes_on_the_results": {"known_limit": "Where our DFT code holds a lanthanide's 4f shell in the core, it uses pslibrary's PAW files with an added f projector. That projector was set by agreement with VASP, so a repeat in VASP isn't wholly independent. "}, "run_times": ["melt and quench of 2 cells with the learned potential PET-MAD, 64 runs (167 atoms): 2,269 to 6,037 s each on 4 vCPUs (AMD EPYC, Intel Xeon).", "r²SCAN relaxation in our DFT code, 127 runs (167 atoms): 453 to 4,989 s each on 16 vCPUs (AMD EPYC, Intel Xeon).", "HSE06 single point in our DFT code, 4 runs (167 atoms): 740 to 1,771 s each on 16 vCPUs (Intel Xeon).", "r²SCAN relaxation in our DFT code, with no result as it passed its time limit: 21,604 s on 16 vCPUs (Intel Xeon)."]}